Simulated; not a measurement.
{"formula": "LaAgAl2", "space_group": "Cmcm", "property": "electric field gradients and quadrupole couplings", "method": {"name": "r²SCAN", "program": "dft", "known_error": "In our tests on 74 crystals, 83 quadrupole couplings of various elements lay typically 10% from the measured ones, and within 25% four times in five, though small ones can be far off."}, "notes": ["The gradients are for atoms at rest. Vzz is the tensor's principal value of largest size. A coupling is the size of eQVzz/h, for the isotope's tabulated quadrupole moment Q (Stone, IAEA, INDC(NDS)-0833, 2021). A site's number counts its element's sites in the structure's order."], "caution": "Some of these results are doubtful; see the notes after them.", "structure": {"cell": {"a": 4.46, "b": 18.472, "c": 4.453}, "sites": [["La", "4c", 0, 0.1057, 0.25], ["Ag", "4c", 0, 0.3257, 0.25], ["Al", "4c", 0, 0.4648, 0.25], ["Al", "4c", 0, 0.7505, 0.25]], "relaxed_in": "r²SCAN", "starting_structure": "a calculated one from the Alexandria database"}, "values": {"sites": {"La": {"Vzz_1e21_V_per_m2": 4.25, "asymmetry": 0.25, "isotope": "139La", "quadrupole_coupling_size_MHz": 21.2, "highest_NQR_line_MHz": 4.51}, "Ag": {"Vzz_1e21_V_per_m2": -1.37, "asymmetry": 0.51}, "Al1": {"Vzz_1e21_V_per_m2": 0.97, "asymmetry": 0.31, "Vzz_axis": "along a", "isotope": "27Al", "quadrupole_coupling_size_MHz": 3.43, "highest_NQR_line_MHz": 1.01}, "Al2": {"Vzz_1e21_V_per_m2": -1.2, "asymmetry": 0.14, "Vzz_axis": "along b", "isotope": "27Al", "quadrupole_coupling_size_MHz": 4.25, "highest_NQR_line_MHz": 1.27}}}, "ground_state": {"method": "r²SCAN", "program": "dft", "energy_above_hull_meV_per_atom": 38, "magnetic_order": "none"}, "notes_on_the_results": {"notes": ["By Löwdin's projections, Al1's p orbital along the axis of Vzz holds 0.82 electrons, and the two across it 0.80 each on average; Al2's p orbital along the axis of Vzz holds 0.90 electrons, and the two across it 0.77 each on average. These counts move charge from anions to cations, so they compare only between sites with like neighbours, and to about 0.03 electron. In our tests an imbalance of under 0.2 electron followed the gradient poorly.", "At La and Ag, a coarser mesh of k-points may change the gradient by up to a quarter, or by 0.04 × 10²¹ V/m² where it is small.", "The remaining notes are on the crystal's structure and ground state.", "Another structure of this formula, one built by analogy with a form of PrAgAl₂, in space group R-3m, lies 21 meV per atom below the crystal."]}, "run_times": {"this_property": ["r²SCAN single point with electric field gradients, 2 runs (8 atoms): 15 s (1,050 k-points) and 18 s (2,160 k-points) on 16 vCPUs.", "r²SCAN single point (8 atoms, 512 k-points): 35 s on 4 vCPUs (Intel Xeon).", "Together these used 11 vCPU-minutes."]}}